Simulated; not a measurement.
{"formula": "MnCrTi(PO4)3", "space_group": "R3c", "property": "refractive index and optical absorption", "method": {"name": "r²SCAN+U by independent particles, moved to HSE06's gap, without excitons, local fields, phonons or spin–orbit coupling", "program": "dft", "known_error": "We have no test on magnets, and in our tests on 54 other crystals with direct gaps over 1.2 eV, it missed the refractive index measured below the gap by 3% on average."}, "notes": ["In a magnet one shift for all transitions is crude, and those within an ion's own shell, which colour many such crystals, are missing.", "The onsets share the error of HSE06's gap. In our tests on 44 magnetic insulators of 3d metals, HSE06 missed the measured gap, mostly an edge of absorption, by 0.7 eV on average, and was usually too wide.", "Coordinates of k are in the reciprocal axes of the conventional cell.", "The remaining notes are on the crystal's structure and ground state.", "In our tests on oxides, the gap in r²SCAN with a U missed measured ones by 0.5 eV on average, and was about as often too wide as too narrow.", "r²SCAN+U can choose the wrong magnetic order, or give one to a crystal that really has none."], "caution": "The crystal's structure or ground state is in some doubt; see the notes after the results.", "values": {"refractive_index_at_long_wavelengths": 1.78, "electronic_permittivity": 3.19, "refractive_index_at_589_nm": 1.82, "refractive_index_at_589_nm_by_polarisation": {"across c": 1.81, "along c": 1.85}, "birefringence_at_long_wavelengths": 0.04, "birefringence_at_589_nm": 0.044, "abbe_number": 28, "onset_of_direct_absorption_at_1_per_μm_eV": 3.93, "onset_above_band_gap_eV": 0.14, "onset_of_direct_absorption_at_10_per_μm_eV": 4.34, "direct_absorption_at_589_nm_per_μm": 0, "efficiency_of_an_ideal_solar_cell_0.5_μm_thick_by_direct_absorption_percent": 0.1}, "structure": {"cell": {"a": 8.532, "c": 20.923}, "sites": [["Mn", "6a", 0, 0, 0.0009], ["Cr", "6a", 0, 0, 0.1414], ["Ti", "6a", 0, 0, 0.3543], ["P", "18b", 0.0002, 0.2917, 0.248], ["O", "18b", 0.0002, 0.1943, 0.1883], ["O", "18b", 0.0238, 0.1857, 0.9207], ["O", "18b", 0.1444, 0.4774, 0.9755], ["O", "18b", 0.1666, 0.4828, 0.2449]], "relaxed_in": "r²SCAN+U (U = 1.7 eV on Mn, 1 eV on Cr and 1.4 eV on Ti)", "starting_structure": "a calculated one from the Materials Project"}, "ground_state": {"method": "r²SCAN+U", "program": "dft", "energy_above_hull_meV_per_atom": 0, "magnetic_order": "ferrimagnetic", "kind_of_order_is_decided_in_this_method": false}, "notes_on_the_results": {"notes": ["Every transition is moved up by 1.33 eV, which makes the least direct gap 3.81 eV, as in HSE06. That is also its band gap, to within 0.02 eV.", "The transition across r²SCAN+U's least direct gap, at the zone-boundary point k = (0, 0.5, 1), is forbidden or nearly so: its Kane energy 2|p|²/m is under 0.01 eV. The first transition at that point whose mean Kane energy is 1 eV or more lies 1.94 eV higher.", "Some polarisation reaches 1 per μm at 3.92 eV, and at 4.00 eV all of them do, a spread of 0.08 eV. By axis, it is first reached at 3.92 eV across c and 4.00 eV along c.", "Up to 11 eV, the mean ε₂, smoothed, has 5 peaks, of which the lowest in energy and the most prominent are 0.85 at 4.4 eV, 2.0 at 5.4 eV, 2.2 at 6.4 eV and 2.3 at 7.3 eV.", "The remaining notes are on the crystal's structure and ground state.", "The magnetic order is undecided, since the lowest states are too close to rank with confidence.", "The gap depends on the order: in r²SCAN+U and on the same k-points, another state, with opposed spins and no net moment, has a gap that is 0.07 eV wider."]}, "run_times": {"this_property": ["HSE06 single point with band energies (36 atoms, 16 k-points, bands at 2 k-points, spin-polarised): 2.0 min on 16 vCPUs (AMD EPYC).", "r²SCAN+U single point with independent-particle optics, 2 runs (36 atoms, 128 k-points, spin-polarised): 94 s (1 k-point for the optics, 80 empty bands) and 23 min (129 empty bands) on 16 vCPUs (AMD EPYC).", "Together these used 7.1 vCPU-hours."]}}